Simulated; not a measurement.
{"formula": "Ca2RuGa", "space_group": "R3m", "property": "magnetic ground state among collinear orders", "method": {"name": "r²SCAN+rVV10", "program": "dft", "known_error": "On metals with no moment on V to Ni or in an f shell in our tests, it told rightly whether a magnet has a net moment or is an antiferromagnet in 4 of 7, gave moments to 7 of 18 that have no magnetic order, and made weak magnets' moments several times too large. Its competing phases and elements may have used any of our builds. Put on one zero, their energies agreed within 0.13 meV per atom in nine of ten, but about one magnetic run in fifty ended in another state."}, "notes": ["The moments are spins alone, and a site's is that within a sphere whose radius is about 0.4 of its atom's shortest bond.", "A label such as Ca1 counts that element's sites, in the structure's order."], "caution": "Some of these results are doubtful; see the notes after them.", "structure": {"cell": {"a": 4.206, "c": 21.863}, "sites": [["Ca", "3a", 0, 0, 0], ["Ca", "3a", 0, 0, 0.1748], ["Ru", "3a", 0, 0, 0.4205], ["Ga", "3a", 0, 0, 0.7541]], "relaxed_in": "r²SCAN+rVV10", "starting_structure": "a calculated one from the Alexandria database"}, "values": {"magnetic_order": "antiferromagnetic", "kind_of_order_is_decided_in_this_method": false, "net_moment_μB_per_formula_unit": 0.0, "site_moments_μB": {"Ca1": [0.01, -0.01], "Ca2": [0.01, -0.01], "Ru": [0.09, -0.09]}}, "ground_state": {"method": "r²SCAN+rVV10", "program": "dft", "energy_above_hull_meV_per_atom": 92}, "notes_on_the_results": {"notes": ["The magnetic order is undecided, since the lowest states are too close to rank with confidence. One of them has a net moment of 0.4 μB per formula unit, and the values are for another. Spins are opposed in 2/3 of the Ru–Ru pairs at 4.21 Å. Each spin is spread over several atoms or lies between them. The spin density's absolute value adds up to 0.49 μB per formula unit, and the moments within atomic spheres, without their signs, to 0.11. The state that counts as parallel spins has a net moment of 0.39 μB per formula unit. DFT often gives a metal weak moments that the real one lacks, so this one's may not be real.", "This is the lowest state found from nine collinear starts. With the two compared states relaxed and with the full k-points, this state lies 7.0 meV per Ru below parallel spins. Most of the moment lies outside the spheres of the atoms that count as magnetic, so these energies aren't couplings between those atoms' spins.", "In its magnetic order, a distortion strains the crystal by up to 0.3% and shifts atoms by up to 0.01 Å, which is averaged out in the structure that is given.", "Another opposed order of its spins, which wasn't relaxed, may lie as low, and would have somewhat different moments and bands."]}}